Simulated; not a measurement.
{"formula": "BaCuV2O7", "space_group": "Pnma", "property": "refractive index and optical absorption", "method": {"name": "r²SCAN by independent particles, moved to HSE06's gap, without excitons, local fields, phonons or spin–orbit coupling", "program": "dft", "known_error": "We have no test on magnets, and in our tests on 54 other crystals with direct gaps over 1.2 eV, it missed the refractive index measured below the gap by 3% on average."}, "notes": ["The onsets share the error of HSE06's gap. In our tests on nine magnetic oxides of copper, HSE06's gap was always wider than the measured one, by 1.4 eV on average.", "Coordinates of k are in the reciprocal axes of the conventional cell.", "The remaining notes are on the crystal's structure and ground state.", "r²SCAN can choose the wrong magnetic order, or give one to a crystal that really has none."], "caution": "Some of these results are doubtful; see the notes after them.", "structure": {"cell": {"a": 15.068, "b": 5.494, "c": 7.483}, "sites": [["Ba", "4c", 0.2009, 0.25, 0.1171], ["Cu", "4c", 0.1328, 0.25, 0.6143], ["V", "4c", 0.3941, 0.25, 0.8568], ["V", "4c", 0.4097, 0.25, 0.3862], ["O", "4c", 0.0174, 0.25, 0.1396], ["O", "4c", 0.374, 0.25, 0.6185], ["O", "4c", 0.4965, 0.25, 0.9192], ["O", "8d", 0.142, 0.4995, 0.7976], ["O", "8d", 0.1622, 0.4996, 0.4372]], "relaxed_in": "r²SCAN", "starting_structure": "a measured one from the Crystallography Open Database"}, "values": {"refractive_index_at_long_wavelengths": 1.97, "electronic_permittivity": 3.87, "refractive_index_at_589_nm": 2.01, "refractive_index_at_589_nm_by_polarisation": {"along a": 2.05, "along b": 2.04, "along c": 1.94}, "birefringence_at_long_wavelengths": 0.112, "birefringence_at_589_nm": 0.113, "abbe_number": 32, "onset_of_direct_absorption_at_1_per_μm_eV": 4.04, "onset_above_band_gap_eV": 0.36, "onset_of_direct_absorption_at_10_per_μm_eV": 5.26, "direct_absorption_at_589_nm_per_μm": 0, "efficiency_of_an_ideal_solar_cell_0.5_μm_thick_by_direct_absorption_percent": 0.0}, "ground_state": {"method": "r²SCAN", "program": "dft", "energy_above_hull_meV_per_atom": 0, "magnetic_order": "ferromagnetic", "kind_of_order_is_decided_in_this_method": false}, "notes_on_the_results": {"notes": ["Every transition is moved up by 2.51 eV, which makes the least direct gap 3.97 eV, as in HSE06. The band gap in HSE06 is 3.67 eV, and without a phonon or the flip of a spin nothing is absorbed between the two.", "The transition across r²SCAN's least direct gap, at a point near k = (0, 0, 0.25), is forbidden or nearly so: its Kane energy 2|p|²/m is under 0.01 eV. The first transition at that point whose mean Kane energy is 1 eV or more lies 2.44 eV higher.", "The polarisations' onsets lie close together: their spread, from where one reaches 1 per μm to where all do, is 0.06 eV.", "Up to 11 eV, the mean ε₂, smoothed, has peaks of 2.6 at 5.6 eV, 6.1 at 7.8 eV and 3.9 at 9.9 eV.", "The shift exceeds the gap that it corrects, so the strength of the absorption near the edge is uncertain. Where that absorption is strong, the index is uncertain too, even at long wavelengths. In a magnet one shift for all transitions is crude, and those within an ion's own shell, which colour many such crystals, are missing.", "The remaining notes are on the crystal's structure and ground state.", "The magnetic order is undecided, since the lowest states are too close to rank with confidence.", "Without a U, the gap in r²SCAN of a compound with moments on an open d shell can be several times too narrow."]}, "run_times": {"this_property": ["HSE06 single point with band energies (44 atoms, 18 k-points, bands at 9 k-points, spin-polarised): 2.8 min on 32 vCPUs (AMD EPYC).", "r²SCAN single point with independent-particle optics, 2 runs (44 atoms, 64 k-points, spin-polarised): 2.1 min (1 k-point for the optics, 116 empty bands) and 43 min (192 empty bands) on 16 vCPUs (AMD EPYC).", "Together these used 13 vCPU-hours."]}}